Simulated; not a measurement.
{"material": "Nb₃Sn on SiGe(110)", "family": "metallic compounds on silicon and germanium", "design": {"semiconductor": "SiGe", "face": "(110)", "contact": "Nb3Sn"}, "name": "Nb₃Sn on SiGe(110)", "semiconductor": "SiGe", "semiconductor_face": "(110)", "contact": "Nb3Sn", "contact_structure": "relaxed from COD 1523423", "contact_space_group": "Pm-3n", "spin": "none, so any magnetic order is left out", "terminating_element": null, "segregated_element": null, "method": "Periodic cells of alternating semiconductor and contact, each with two interfaces and its own orientation of the contact, which takes the strain. The learned potential PET-MAD chose each cell's endings and arrangement. Our DFT code then relaxed all but the semiconductor's middle in r²SCAN (PAW, 480 eV). A barrier joins r²SCAN's Fermi level to the bulk's HSE06 band edges through the electrostatic potential in that middle, with spin–orbit coupling in the valence edge. It and the interface energy are means of the cell's two interfaces. The interface energy is against the bulk semiconductor and the strained contact, whose strain energy is the learned potential's, at the chemical potentials given, which are in the middle of any range that is left free, and against the pure element for any added atoms. That with no reservoir has each cell at the potentials that favour it least, of those that the two crystals allow. A relaxation has settled once its forces are under 0.12 eV/Å and the next step promises under 0.03 eV, or once they are under 0.35 eV/Å and two steps have gained under 0.03 eV.", "check_against_measurements": {"summary": "This method failed its comparison with measurements on such contacts. Against published barriers of 12 compound contacts on Si and Ge, half of them sputtered nitrides and most with one reading, it was 0.30 eV off (root mean square). The difference between two contacts was 0.36 eV off, which is worse than the 0.26 eV of predicting none, and had the right sign in only 7 of 18 pairs that differ by 0.2 eV or more. Three of the nitrides, including the worst miss, had an amorphous layer at the interface, which the calculation lacks, but it fails without them too. SiGe and interface energies are unchecked. So these values are this method's, and aren't known to be a real contact's.", "properties": {}}, "notes": ["every interface is clean and at 0 K; the search lets the outer 3 to 4 Å of each crystal mix, which for a reactive metal can take up most or all of the contact, as that may be only 11 Å thick", "the search is short and can miss the lowest arrangement, and the barriers have no image lowering or band bending", "the k-mesh is shifted to leave out the zone's centre, so states at a band's very edge aren't sampled; a negative barrier means that the Fermi level lies in the band, and its size is rough", "VASP supplied the band edges' small steps from the k-mesh to the true extrema, and the spin–orbit shift", "SiGe is an ordered crystal, which stands for the alloy with equal parts"], "caution": "Some of these results are doubtful; see the notes after them.", "electron_barrier_eV": 0.61, "hole_barrier_eV": 0.42, "hse06_band_gap_eV": 1.03, "interface_energy_J_per_m2": 0.57, "interface_energy_with_no_reservoir_J_per_m2": 0.7, "values_are": "means over the cells", "cells_without_a_result": 0, "barrier_standard_error_eV": 0.07, "barrier_standard_error_is": "from the 0.14 eV by which such a contact's cells usually scatter", "chemical_potentials_against_the_elements_eV": {"Si": 0.01, "Ge": 0.01, "Nb": -0.17, "Sn": -0.53}, "cells": [{"contact_face": "(210)", "contact_strains_percent": [4.5, -0.8], "area_angstrom2": 65.2, "formula": "Ge37Nb31Si38Sn9", "electron_barrier_eV": 0.47, "hole_barrier_eV": 0.57, "interface_energy_J_per_m2": 0.53, "k_mesh": [6, 2, 1], "largest_force_eV_per_angstrom": 0.186, "relaxation_settled": true, "thickest_mixed_layer_angstrom": 1.2, "contact_atoms": 40, "contact_atoms_over_3.6_angstrom_from_the_semiconductors": 20, "structure_from_the_learned_potential": {"lattice_angstrom": [[0.0, 5.545, 0.0], [-11.762, 0.0, 0.0], [0.983, -1.885, 35.642]], "species": ["Sn", "Nb", "Sn", "Nb", "Nb", "Nb", "Nb", "Nb", "Ge", "Nb", "Si", "Si", "Nb", "Si", "Ge", "Ge", "Ge", "Ge", "Si", "Si", "Si", "Ge", "Si", "Si", "Ge", "Ge", "Ge", "Si", "Si", "Si", "Si", "Ge", "Ge", "Ge", "Si", "Si", "Si", "Ge", "Ge", "Ge", "Si", "Si", "Si", "Ge", "Ge", "Ge", "Si", "Si", "Si", "Ge", "Ge", "Ge", "Si", "Si", "Si", "Ge", "Ge", "Ge", "Si", "Si", "Si", "Ge", "Ge", "Ge", "Si", "Si", "Si", "Ge", "Ge", "Ge", "Si", "Ge", "Ge", "Ge", "Si", "Si", "Ge", "Si", "Ge", "Si", "Ge", "Si", "Ge", "Si", "Nb", "Nb", "Si", "Nb", "Nb", "Sn", "Nb", "Sn", "Nb", "Nb", "Nb", "Sn", "Nb", "Nb", "Nb", "Sn", "Nb", "Nb", "Nb", "Nb", "Sn", "Nb", "Nb", "Sn", "Nb", "Nb", "Nb", "Nb", "Sn", "Nb", "Nb"], "cartesian_positions_angstrom": [[-6.958, 0.379, -15.179], [-0.066, 0.274, -14.496], [-10.524, 2.991, -14.215], [-4.64, 1.84, -14.013], [-4.616, 4.626, -13.997], [-7.617, 3.133, -13.805], [-1.725, 3.3, -13.784], [-9.348, 0.286, -13.606], [-2.398, 0.645, -13.12], [-6.72, 0.41, -12.2], [-11.487, 4.5, -12.071], [-5.818, 3.164, -11.98], [-0.136, 1.697, -11.922], [-8.939, 1.886, -11.731], [-3.372, 3.794, -11.668], [-8.846, 4.266, -11.588], [-1.972, 1.523, -9.954], [-5.739, 1.394, -9.926], [-3.773, 5.47, -9.888], [-0.042, 5.499, -9.859], [-7.909, 5.55, -9.779], [-9.898, 1.378, -9.576], [-5.837, 2.728, -7.913], [-1.975, 2.73, -7.876], [-3.894, 4.165, -7.869], [-0.053, 4.158, -7.848], [-7.784, 4.136, -7.846], [-9.812, 2.854, -7.767], [-0.016, 0.014, -5.89], [-7.819, -0.005, -5.892], [-3.92, -0.017, -5.893], [-1.971, 1.39, -5.884], [-9.797, 1.382, -5.87], [-5.863, 1.386, -5.899], [-9.802, 2.772, -3.921], [-5.881, 2.772, -3.921], [-1.96, 2.772, -3.921], [0.0, 4.158, -3.921], [-7.841, 4.158, -3.921], [-3.921, 4.158, -3.921], [-7.841, 0.0, -1.96], [-3.921, 0.0, -1.96], [0.0, 0.0, -1.96], [-9.802, 1.386, -1.96], [-5.881, 1.386, -1.96], [-1.96, 1.386, -1.96], [-5.881, 2.772, 0.0], [-1.96, 2.772, 0.0], [-9.802, 2.772, 0.0], [-7.841, 4.158, 0.0], [-3.921, 4.158, 0.0], [0.0, 4.158, 0.0], [-3.921, 0.0, 1.96], [0.0, 0.0, 1.96], [-7.841, 0.0, 1.96], [-5.881, 1.386, 1.96], [-1.96, 1.386, 1.96], [-9.802, 1.386, 1.96], [-1.96, 2.772, 3.921], [-9.802, 2.772, 3.921], [-5.881, 2.772, 3.921], [-3.921, 4.158, 3.921], [0.0, 4.158, 3.921], [-7.841, 4.158, 3.921], [0.011, -0.004, 5.888], [-7.833, 0.012, 5.864], [-3.948, -0.022, 5.927], [-1.973, 1.344, 5.826], [-9.803, 1.394, 5.908], [-5.871, 1.414, 5.921], [-1.979, 2.81, 7.692], [-7.851, 4.11, 7.775], [-11.779, 4.16, 7.846], [-3.905, 4.18, 7.944], [-9.848, 2.745, 7.918], [-5.857, 2.752, 7.954], [-1.99, 1.456, 9.571], [-7.907, 0.047, 9.662], [-5.815, 1.246, 9.855], [-0.149, 5.443, 9.896], [-9.843, 1.448, 9.991], [-3.779, 5.345, 10.109], [-8.586, 3.758, 10.992], [-1.107, 3.781, 11.468], [-7.6, 1.476, 12.072], [-1.651, 1.091, 12.066], [-6.17, 3.973, 12.226], [-10.699, 5.402, 12.233], [-10.606, 2.653, 12.377], [-4.635, 1.495, 12.355], [-3.604, 4.235, 12.61], [-8.426, 4.223, 13.695], [-1.255, 4.033, 14.002], [-5.955, 5.492, 14.496], [-8.896, 1.386, 14.536], [-0.078, 1.245, 14.611], [-6.036, 2.696, 14.581], [-2.981, 1.261, 14.61], [-10.768, 4.023, 15.254], [-3.654, 4.042, 15.678], [-8.335, 4.017, 16.486], [-4.212, 1.274, 16.875], [-1.325, 5.443, 16.918], [-1.311, 2.663, 16.933], [-7.142, 1.256, 16.913], [-10.109, 1.276, 16.994], [-5.986, 4.042, 17.505], [-10.731, 4.048, 18.172], [-3.656, 4.07, 18.705], [-11.356, 1.284, 19.255], [-8.307, 5.377, 19.224], [-8.339, 2.627, 19.275], [-2.496, 1.301, 19.3], [-5.443, 1.27, 19.35], [-1.361, 4.06, 19.86]]}, "structure_relaxed_in_r2scan": {"lattice_angstrom": [[0.0, 5.545, 0.0], [-11.762, 0.0, 0.0], [0.564, -1.856, 35.456]], "species": ["Sn", "Nb", "Sn", "Nb", "Nb", "Nb", "Nb", "Nb", "Ge", "Nb", "Si", "Si", "Nb", "Si", "Ge", "Ge", "Ge", "Ge", "Si", "Si", "Si", "Ge", "Si", "Si", "Ge", "Ge", "Ge", "Si", "Si", "Si", "Si", "Ge", "Ge", "Ge", "Si", "Si", "Si", "Ge", "Ge", "Ge", "Si", "Si", "Si", "Ge", "Ge", "Ge", "Si", "Si", "Si", "Ge", "Ge", "Ge", "Si", "Si", "Si", "Ge", "Ge", "Ge", "Si", "Si", "Si", "Ge", "Ge", "Ge", "Si", "Si", "Si", "Ge", "Ge", "Ge", "Si", "Ge", "Ge", "Ge", "Si", "Si", "Ge", "Si", "Ge", "Si", "Ge", "Si", "Ge", "Si", "Nb", "Nb", "Si", "Nb", "Nb", "Sn", "Nb", "Sn", "Nb", "Nb", "Nb", "Sn", "Nb", "Nb", "Nb", "Sn", "Nb", "Nb", "Nb", "Nb", "Sn", "Nb", "Nb", "Sn", "Nb", "Nb", "Nb", "Nb", "Sn", "Nb", "Nb"], "cartesian_positions_angstrom": [[-6.552, 0.408, -14.959], [0.36, 0.341, -14.413], [-10.14, 3.03, -14.102], [-4.266, 1.936, -13.747], [-4.193, 4.713, -13.685], [-7.25, 3.149, -13.637], [-1.285, 3.317, -13.754], [-8.999, 0.302, -13.458], [-1.971, 0.649, -13.048], [-6.329, 0.288, -11.903], [-11.218, 4.558, -12.031], [-5.511, 3.188, -11.718], [0.181, 1.756, -11.81], [-8.721, 1.902, -11.582], [-2.823, 3.173, -11.568], [-8.552, 4.251, -11.456], [-2.124, 1.314, -9.938], [-5.724, 1.555, -9.793], [-3.936, 5.166, -10.419], [-0.007, 5.507, -9.867], [-7.801, 5.539, -9.624], [-9.812, 1.33, -9.505], [-5.81, 2.768, -7.752], [-2.049, 2.711, -7.927], [-3.931, 4.228, -8.034], [-0.091, 4.131, -7.874], [-7.786, 4.119, -7.737], [-9.818, 2.857, -7.733], [-0.052, 0.007, -5.907], [-7.834, 0.018, -5.844], [-3.909, -0.043, -5.941], [-1.999, 1.41, -5.899], [-9.831, 1.374, -5.857], [-5.847, 1.35, -5.841], [-9.802, 2.772, -3.921], [-5.881, 2.772, -3.921], [-1.96, 2.772, -3.921], [0.0, 4.158, -3.921], [-7.841, 4.158, -3.921], [-3.921, 4.158, -3.921], [-7.841, 0.0, -1.96], [-3.921, 0.0, -1.96], [0.0, 0.0, -1.96], [-9.802, 1.386, -1.96], [-5.881, 1.386, -1.96], [-1.96, 1.386, -1.96], [-5.881, 2.772, 0.0], [-1.96, 2.772, 0.0], [-9.802, 2.772, 0.0], [-7.841, 4.158, 0.0], [-3.921, 4.158, 0.0], [0.0, 4.158, 0.0], [-3.921, 0.0, 1.96], [0.0, 0.0, 1.96], [-7.841, 0.0, 1.96], [-5.881, 1.386, 1.96], [-1.96, 1.386, 1.96], [-9.802, 1.386, 1.96], [-1.96, 2.772, 3.921], [-9.802, 2.772, 3.921], [-5.881, 2.772, 3.921], [-3.921, 4.158, 3.921], [0.0, 4.158, 3.921], [-7.841, 4.158, 3.921], [0.021, -0.005, 5.883], [-7.832, 0.011, 5.855], [-3.942, -0.009, 5.907], [-1.964, 1.338, 5.814], [-9.801, 1.396, 5.911], [-5.874, 1.415, 5.918], [-1.966, 2.812, 7.663], [-7.844, 4.11, 7.768], [-11.776, 4.165, 7.853], [-3.88, 4.19, 7.912], [-9.844, 2.733, 7.934], [-5.84, 2.764, 7.942], [-2.026, 1.467, 9.539], [-7.852, 0.047, 9.648], [-5.757, 1.222, 9.812], [-0.222, 5.362, 9.938], [-9.829, 1.389, 10.008], [-3.778, 5.332, 10.077], [-8.521, 3.753, 10.976], [-1.176, 3.758, 11.433], [-7.649, 1.442, 12.072], [-1.725, 1.046, 11.998], [-6.167, 4.019, 12.206], [-10.68, 5.462, 12.255], [-10.634, 2.717, 12.324], [-4.715, 1.573, 12.322], [-3.614, 4.297, 12.565], [-8.404, 4.237, 13.675], [-1.298, 4.055, 13.98], [-5.967, 5.539, 14.527], [-8.924, 1.424, 14.48], [-0.12, 1.283, 14.573], [-6.027, 2.744, 14.582], [-3.025, 1.314, 14.551], [-10.774, 4.055, 15.157], [-3.664, 4.102, 15.693], [-8.325, 4.064, 16.459], [-4.251, 1.321, 16.877], [-1.341, 5.502, 16.883], [-1.326, 2.721, 16.891], [-7.166, 1.315, 16.899], [-10.108, 1.358, 16.925], [-5.981, 4.107, 17.482], [-10.732, 4.117, 18.077], [-3.692, 4.13, 18.731], [-11.402, 1.34, 19.19], [-8.316, 5.424, 19.206], [-8.345, 2.704, 19.242], [-2.544, 1.379, 19.293], [-5.456, 1.341, 19.364], [-1.355, 4.16, 19.754]]}}, {"contact_face": "(100)", "contact_strains_percent": [4.5, -1.5], "area_angstrom2": 87.0, "formula": "Ge53Nb51Si56Sn15", "electron_barrier_eV": 0.63, "hole_barrier_eV": 0.4, "interface_energy_J_per_m2": 0.55, "k_mesh": [4, 2, 1], "largest_force_eV_per_angstrom": 0.041, "relaxation_settled": true, "thickest_mixed_layer_angstrom": 0.5, "contact_atoms": 66, "contact_atoms_over_3.6_angstrom_from_the_semiconductors": 41, "structure_from_the_learned_potential": {"lattice_angstrom": [[-7.841, 0.0, 0.0], [-3.921, -11.089, 0.0], [2.036, 1.419, 40.55]], "species": ["Nb", "Nb", "Nb", "Sn", "Sn", "Nb", "Nb", "Nb", "Sn", "Nb", "Nb", "Nb", "Nb", "Nb", "Nb", "Si", "Si", "Si", "Ge", "Si", "Ge", "Ge", "Nb", "Si", "Ge", "Ge", "Si", "Si", "Ge", "Ge", "Si", "Si", "Ge", "Ge", "Si", "Si", "Ge", "Ge", "Si", "Si", "Si", "Si", "Si", "Ge", "Ge", "Ge", "Ge", "Si", "Si", "Si", "Si", "Ge", "Ge", "Ge", "Ge", "Si", "Si", "Si", "Si", "Ge", "Ge", "Ge", "Ge", "Si", "Si", "Si", "Si", "Ge", "Ge", "Ge", "Ge", "Si", "Si", "Si", "Si", "Ge", "Ge", "Ge", "Ge", "Si", "Si", "Si", "Si", "Ge", "Ge", "Ge", "Ge", "Si", "Si", "Si", "Si", "Ge", "Ge", "Ge", "Ge", "Ge", "Ge", "Ge", "Ge", "Si", "Si", "Si", "Si", "Si", "Si", "Ge", "Ge", "Si", "Si", "Ge", "Ge", "Ge", "Ge", "Si", "Si", "Ge", "Ge", "Si", "Si", "Nb", "Nb", "Ge", "Si", "Si", "Ge", "Si", "Si", "Nb", "Nb", "Nb", "Nb", "Sn", "Nb", "Nb", "Nb", "Nb", "Sn", "Nb", "Sn", "Nb", "Nb", "Nb", "Nb", "Nb", "Nb", "Nb", "Nb", "Nb", "Sn", "Sn", "Sn", "Nb", "Nb", "Nb", "Nb", "Nb", "Nb", "Sn", "Sn", "Sn", "Nb", "Nb", "Nb", "Nb", "Nb", "Nb", "Nb", "Nb", "Nb", "Nb", "Nb", "Nb", "Sn", "Sn", "Sn"], "cartesian_positions_angstrom": [[-6.947, -6.383, -15.322], [-2.932, -2.753, -15.298], [-10.834, -10.095, -15.242], [-4.968, -8.222, -14.336], [-4.922, -0.888, -14.359], [-6.026, -3.653, -14.176], [-7.844, -1.775, -14.088], [-4.044, -5.462, -14.083], [-8.94, -4.656, -13.927], [-9.956, -7.441, -13.995], [-7.845, -9.18, -13.813], [-5.85, -10.998, -13.886], [-6.867, -6.46, -12.577], [-2.943, -2.729, -12.542], [-10.85, -10.133, -12.535], [-5.996, -1.806, -12.047], [-5.019, -4.243, -11.914], [-5.829, -8.923, -11.856], [-3.887, -7.098, -11.83], [-8.989, -8.037, -11.67], [-3.867, -0.261, -11.857], [-0.828, -1.152, -11.67], [-7.643, -3.713, -11.545], [-8.013, -5.963, -10.197], [-2.102, -4.134, -10.104], [-9.741, -9.531, -9.794], [-3.87, -5.756, -9.784], [-3.921, -10.977, -9.811], [-5.954, -4.492, -9.623], [-5.853, -9.624, -9.573], [-7.823, -10.91, -9.555], [-1.917, -2.844, -8.009], [-7.909, -6.878, -7.913], [-7.788, -1.42, -7.923], [-5.846, -2.825, -7.863], [-9.834, -8.303, -7.762], [-3.879, -1.466, -7.847], [-3.906, -6.924, -7.724], [-5.913, -8.194, -7.732], [-7.856, -5.528, -5.913], [-3.901, -5.486, -5.84], [-3.906, -0.04, -5.892], [-0.005, -0.039, -5.921], [-9.794, -9.751, -5.862], [-5.883, -9.712, -5.872], [-5.885, -4.149, -5.871], [-1.939, -4.106, -5.927], [-5.881, -2.772, -3.921], [-1.96, -2.772, -3.921], [-5.881, -8.317, -3.921], [-9.802, -8.317, -3.921], [-7.841, -6.931, -3.921], [-3.921, -6.931, -3.921], [-3.921, -1.386, -3.921], [-7.841, -1.386, -3.921], [-3.921, 0.0, -1.96], [0.0, 0.0, -1.96], [-3.921, -5.545, -1.96], [-7.841, -5.545, -1.96], [-5.881, -4.158, -1.96], [-1.96, -4.158, -1.96], [-5.881, -9.703, -1.96], [-9.802, -9.703, -1.96], [-5.881, -8.317, 0.0], [-9.802, -8.317, 0.0], [-1.96, -2.772, 0.0], [-5.881, -2.772, 0.0], [-3.921, -1.386, 0.0], [-7.841, -1.386, 0.0], [-3.921, -6.931, 0.0], [-7.841, -6.931, 0.0], [-3.921, -5.545, 1.96], [-7.841, -5.545, 1.96], [0.0, 0.0, 1.96], [-3.921, 0.0, 1.96], [-5.881, -9.703, 1.96], [-9.802, -9.703, 1.96], [-1.96, -4.158, 1.96], [-5.881, -4.158, 1.96], [-1.96, -2.772, 3.921], [-5.881, -2.772, 3.921], [-9.802, -8.317, 3.921], [-5.881, -8.317, 3.921], [-3.921, -6.931, 3.921], [-7.841, -6.931, 3.921], [-7.841, -1.386, 3.921], [-3.921, -1.386, 3.921], [0.007, -0.016, 5.896], [-3.922, -0.007, 5.877], [-7.852, -5.528, 5.869], [-3.927, -5.539, 5.884], [-1.971, -4.142, 5.891], [-5.884, -4.148, 5.899], [-9.797, -9.714, 5.894], [-5.876, -9.714, 5.877], [-7.855, -6.924, 7.81], [-3.9, -6.961, 7.818], [-3.938, -1.36, 7.859], [-7.834, -1.398, 7.876], [-5.894, -8.31, 7.824], [-1.972, -2.766, 7.873], [-9.803, -8.322, 7.861], [-5.871, -2.785, 7.895], [-7.83, -5.569, 9.786], [-7.982, -10.99, 9.776], [-5.796, -4.319, 9.754], [-5.916, -9.726, 9.758], [-0.023, 0.039, 9.805], [-3.829, -5.651, 9.814], [-1.935, -4.145, 9.842], [-9.902, -9.572, 9.913], [-7.884, -7.169, 11.6], [-4.189, -1.354, 11.634], [-2.086, -2.499, 11.653], [-5.791, -8.372, 11.719], [-7.847, -1.221, 11.817], [-4.014, -6.719, 12.002], [-5.282, -3.725, 11.993], [-9.958, -8.508, 12.167], [-9.549, -6.055, 13.442], [-6.076, -1.969, 13.525], [-7.836, -4.066, 13.649], [-2.754, -3.475, 13.65], [-10.732, -10.467, 13.69], [-5.694, -9.63, 13.752], [-6.867, -6.573, 13.756], [-3.866, -0.315, 13.848], [-4.815, -4.977, 14.223], [-1.091, -1.264, 14.449], [-8.657, -8.738, 14.513], [-3.846, -2.249, 15.834], [-3.025, -6.952, 15.81], [-5.969, -7.801, 15.932], [-5.797, -0.316, 15.886], [-4.028, -9.745, 15.957], [-1.907, -4.098, 15.974], [-6.752, -3.178, 16.06], [-7.916, -5.959, 16.013], [-6.863, -10.556, 16.273], [-0.934, -1.315, 17.184], [-4.835, -5.036, 17.201], [-8.833, -8.671, 17.228], [-9.77, -5.959, 18.495], [-5.818, -2.256, 18.615], [-5.79, -9.611, 18.681], [-3.926, -7.736, 18.531], [-7.857, -4.041, 18.61], [-3.967, -0.386, 18.696], [-6.831, -6.843, 18.604], [-2.928, -3.145, 18.557], [-10.76, -10.554, 18.58], [-8.794, -8.707, 19.902], [-4.884, -4.984, 19.87], [-0.957, -1.314, 19.9], [-7.851, -5.943, 21.238], [-3.942, -2.247, 21.204], [-3.929, -9.628, 21.229], [-2.911, -6.841, 21.153], [-6.836, -3.154, 21.252], [-6.832, -10.541, 21.225], [-1.888, -4.053, 21.203], [-5.831, -0.361, 21.231], [-5.824, -7.742, 21.242], [-8.794, -8.675, 22.552], [-4.881, -5.024, 22.526], [-0.951, -1.285, 22.546], [-9.702, -5.926, 23.757], [-5.872, -2.266, 23.924], [-5.79, -9.625, 23.77], [-3.936, -7.736, 23.773], [-7.834, -4.056, 23.901], [-3.986, -0.37, 23.747], [-6.815, -6.866, 23.942], [-2.908, -3.152, 23.809], [-10.771, -10.511, 23.893]]}, "structure_relaxed_in_r2scan": {"lattice_angstrom": [[-7.841, 0.0, 0.0], [-3.921, -11.089, 0.0], [2.083, 1.383, 40.495]], "species": ["Nb", "Nb", "Nb", "Sn", "Sn", "Nb", "Nb", "Nb", "Sn", "Nb", "Nb", "Nb", "Nb", "Nb", "Nb", "Si", "Si", "Si", "Ge", "Si", "Ge", "Ge", "Nb", "Si", "Ge", "Ge", "Si", "Si", "Ge", "Ge", "Si", "Si", "Ge", "Ge", "Si", "Si", "Ge", "Ge", "Si", "Si", "Si", "Si", "Si", "Ge", "Ge", "Ge", "Ge", "Si", "Si", "Si", "Si", "Ge", "Ge", "Ge", "Ge", "Si", "Si", "Si", "Si", "Ge", "Ge", "Ge", "Ge", "Si", "Si", "Si", "Si", "Ge", "Ge", "Ge", "Ge", "Si", "Si", "Si", "Si", "Ge", "Ge", "Ge", "Ge", "Si", "Si", "Si", "Si", "Ge", "Ge", "Ge", "Ge", "Si", "Si", "Si", "Si", "Ge", "Ge", "Ge", "Ge", "Ge", "Ge", "Ge", "Ge", "Si", "Si", "Si", "Si", "Si", "Si", "Ge", "Ge", "Si", "Si", "Ge", "Ge", "Ge", "Ge", "Si", "Si", "Ge", "Ge", "Si", "Si", "Nb", "Nb", "Ge", "Si", "Si", "Ge", "Si", "Si", "Nb", "Nb", "Nb", "Nb", "Sn", "Nb", "Nb", "Nb", "Nb", "Sn", "Nb", "Sn", "Nb", "Nb", "Nb", "Nb", "Nb", "Nb", "Nb", "Nb", "Nb", "Sn", "Sn", "Sn", "Nb", "Nb", "Nb", "Nb", "Nb", "Nb", "Sn", "Sn", "Sn", "Nb", "Nb", "Nb", "Nb", "Nb", "Nb", "Nb", "Nb", "Nb", "Nb", "Nb", "Nb", "Sn", "Sn", "Sn"], "cartesian_positions_angstrom": [[-7.015, -6.357, -15.247], [-2.943, -2.746, -15.279], [-10.843, -10.083, -15.209], [-5.015, -8.218, -14.331], [-4.953, -0.925, -14.343], [-6.071, -3.669, -14.12], [-7.858, -1.739, -14.102], [-4.078, -5.436, -14.014], [-8.977, -4.6, -13.896], [-9.985, -7.386, -13.984], [-7.911, -9.192, -13.846], [-5.924, -10.995, -13.888], [-6.9, -6.41, -12.556], [-2.943, -2.716, -12.51], [-10.754, -10.121, -12.521], [-6.017, -1.807, -12.024], [-4.999, -4.1, -11.824], [-5.902, -8.912, -11.871], [-3.975, -7.119, -11.835], [-8.962, -7.968, -11.663], [-3.96, -0.219, -11.878], [-0.83, -1.106, -11.702], [-7.684, -3.662, -11.509], [-8.006, -5.907, -10.148], [-2.159, -4.146, -10.121], [-9.754, -9.471, -9.784], [-3.878, -5.806, -9.748], [-3.926, -10.963, -9.803], [-5.94, -4.535, -9.593], [-5.871, -9.616, -9.596], [-7.853, -10.888, -9.563], [-1.927, -2.849, -8.019], [-7.922, -6.87, -7.892], [-7.794, -1.418, -7.926], [-5.843, -2.826, -7.865], [-9.846, -8.297, -7.723], [-3.887, -1.459, -7.867], [-3.918, -6.933, -7.682], [-5.923, -8.202, -7.73], [-7.864, -5.515, -5.898], [-3.91, -5.479, -5.826], [-3.905, -0.049, -5.896], [-0.006, -0.04, -5.917], [-9.792, -9.767, -5.854], [-5.891, -9.717, -5.873], [-5.895, -4.145, -5.868], [-1.95, -4.1, -5.927], [-5.881, -2.772, -3.921], [-1.96, -2.772, -3.921], [-5.881, -8.317, -3.921], [-9.802, -8.317, -3.921], [-7.841, -6.931, -3.921], [-3.921, -6.931, -3.921], [-3.921, -1.386, -3.921], [-7.841, -1.386, -3.921], [-3.921, 0.0, -1.96], [0.0, 0.0, -1.96], [-3.921, -5.545, -1.96], [-7.841, -5.545, -1.96], [-5.881, -4.158, -1.96], [-1.96, -4.158, -1.96], [-5.881, -9.703, -1.96], [-9.802, -9.703, -1.96], [-5.881, -8.317, 0.0], [-9.802, -8.317, 0.0], [-1.96, -2.772, 0.0], [-5.881, -2.772, 0.0], [-3.921, -1.386, 0.0], [-7.841, -1.386, 0.0], [-3.921, -6.931, 0.0], [-7.841, -6.931, 0.0], [-3.921, -5.545, 1.96], [-7.841, -5.545, 1.96], [0.0, 0.0, 1.96], [-3.921, 0.0, 1.96], [-5.881, -9.703, 1.96], [-9.802, -9.703, 1.96], [-1.96, -4.158, 1.96], [-5.881, -4.158, 1.96], [-1.96, -2.772, 3.921], [-5.881, -2.772, 3.921], [-9.802, -8.317, 3.921], [-5.881, -8.317, 3.921], [-3.921, -6.931, 3.921], [-7.841, -6.931, 3.921], [-7.841, -1.386, 3.921], [-3.921, -1.386, 3.921], [0.007, -0.013, 5.895], [-3.916, -0.009, 5.873], [-7.852, -5.523, 5.867], [-3.93, -5.539, 5.882], [-1.975, -4.141, 5.895], [-5.884, -4.15, 5.891], [-9.792, -9.717, 5.891], [-5.88, -9.711, 5.872], [-7.859, -6.904, 7.815], [-3.913, -6.969, 7.806], [-3.936, -1.364, 7.85], [-7.827, -1.405, 7.866], [-5.908, -8.309, 7.813], [-1.965, -2.768, 7.881], [-9.804, -8.304, 7.839], [-5.862, -2.784, 7.874], [-7.798, -5.542, 9.795], [-8.0, -10.993, 9.76], [-5.758, -4.278, 9.767], [-5.928, -9.744, 9.726], [-0.032, 0.035, 9.783], [-3.842, -5.687, 9.812], [-1.956, -4.166, 9.853], [-9.916, -9.553, 9.886], [-7.834, -7.183, 11.582], [-4.246, -1.312, 11.653], [-2.156, -2.514, 11.66], [-5.767, -8.439, 11.696], [-7.889, -1.283, 11.759], [-4.074, -6.714, 12.028], [-5.265, -3.669, 12.01], [-9.942, -8.465, 12.124], [-9.587, -6.058, 13.377], [-6.193, -1.949, 13.526], [-7.925, -4.062, 13.687], [-2.789, -3.49, 13.671], [-10.565, -10.415, 13.637], [-5.644, -9.681, 13.756], [-6.868, -6.504, 13.728], [-4.012, -0.245, 13.838], [-4.822, -4.976, 14.217], [-1.118, -1.328, 14.441], [-8.636, -8.652, 14.509], [-3.865, -2.233, 15.837], [-2.971, -6.917, 15.802], [-5.927, -7.784, 15.89], [-5.814, -0.324, 15.916], [-3.971, -9.693, 15.946], [-1.89, -4.081, 15.989], [-6.717, -3.197, 16.071], [-7.884, -5.956, 16.023], [-6.855, -10.548, 16.225], [-0.924, -1.311, 17.135], [-4.807, -5.071, 17.167], [-8.834, -8.668, 17.181], [-9.758, -5.955, 18.505], [-5.807, -2.249, 18.61], [-5.77, -9.615, 18.63], [-3.9, -7.745, 18.501], [-7.852, -4.054, 18.58], [-3.947, -0.375, 18.662], [-6.814, -6.854, 18.587], [-2.922, -3.138, 18.552], [-10.74, -10.547, 18.578], [-8.787, -8.704, 19.879], [-4.887, -4.975, 19.857], [-0.922, -1.305, 19.853], [-7.876, -5.968, 21.214], [-3.952, -2.274, 21.18], [-3.958, -9.653, 21.201], [-2.905, -6.845, 21.134], [-6.833, -3.155, 21.231], [-6.82, -10.537, 21.198], [-1.859, -4.036, 21.19], [-5.774, -0.338, 21.201], [-5.774, -7.721, 21.219], [-8.783, -8.677, 22.559], [-4.862, -5.013, 22.51], [-0.962, -1.312, 22.526], [-9.686, -5.933, 23.747], [-5.859, -2.273, 23.884], [-5.795, -9.623, 23.764], [-3.933, -7.751, 23.732], [-7.83, -4.057, 23.887], [-3.98, -0.375, 23.73], [-6.804, -6.86, 23.889], [-2.906, -3.16, 23.808], [-10.772, -10.523, 23.841]]}}, {"contact_face": "(110)", "contact_strains_percent": [4.5, 4.5], "area_angstrom2": 43.5, "formula": "Ge23Nb25Si24Sn6", "electron_barrier_eV": 0.67, "hole_barrier_eV": 0.37, "interface_energy_J_per_m2": 0.47, "rough_electron_barriers_at_the_semiconductors_upper_and_lower_faces_from_the_field_in_its_middle_eV": [0.76, 0.57], "depth_of_the_deepest_atom_whose_bonding_differs_from_the_bulks_angstrom": 4.0, "k_mesh": [6, 4, 1], "largest_force_eV_per_angstrom": 0.083, "relaxation_settled": true, "thickest_mixed_layer_angstrom": 2.5, "contact_atoms": 31, "contact_atoms_over_3.6_angstrom_from_the_semiconductors": 17, "structure_from_the_learned_potential": {"lattice_angstrom": [[0.0, 5.545, 0.0], [-7.841, 0.0, 0.0], [-1.673, -0.05, 35.453]], "species": ["Sn", "Sn", "Nb", "Nb", "Nb", "Nb", "Si", "Ge", "Nb", "Si", "Ge", "Si", "Nb", "Ge", "Ge", "Si", "Ge", "Si", "Si", "Si", "Ge", "Ge", "Si", "Si", "Ge", "Ge", "Si", "Si", "Ge", "Ge", "Si", "Si", "Ge", "Ge", "Si", "Si", "Ge", "Ge", "Si", "Si", "Ge", "Ge", "Si", "Si", "Ge", "Ge", "Ge", "Ge", "Si", "Nb", "Ge", "Si", "Si", "Si", "Ge", "Si", "Nb", "Nb", "Nb", "Nb", "Nb", "Nb", "Sn", "Sn", "Nb", "Nb", "Nb", "Nb", "Nb", "Nb", "Sn", "Sn", "Nb", "Nb", "Nb", "Nb", "Nb", "Nb"], "cartesian_positions_angstrom": [[-2.122, 2.615, -14.415], [-5.948, 5.342, -14.353], [-0.98, 5.382, -13.724], [0.733, 2.573, -13.326], [-3.977, 1.205, -12.514], [-3.916, 3.986, -12.455], [-1.1, 1.329, -11.746], [-1.236, 4.095, -11.536], [-6.646, 5.416, -11.552], [-5.735, 2.767, -11.166], [-2.908, 2.1, -10.229], [-4.292, 5.297, -10.181], [0.02, 2.628, -9.845], [-6.47, 0.537, -9.053], [0.229, 4.274, -7.782], [-1.925, 2.762, -8.018], [-3.857, 4.208, -7.98], [-5.785, 2.674, -7.887], [-3.933, -0.027, -5.93], [-0.011, 0.022, -5.826], [-5.868, 1.39, -5.833], [-1.993, 1.399, -5.939], [-1.96, 2.772, -3.921], [-5.881, 2.772, -3.921], [-3.921, 4.158, -3.921], [0.0, 4.158, -3.921], [0.0, 0.0, -1.96], [-3.921, 0.0, -1.96], [-1.96, 1.386, -1.96], [-5.881, 1.386, -1.96], [-5.881, 2.772, 0.0], [-1.96, 2.772, 0.0], [0.0, 4.158, 0.0], [-3.921, 4.158, 0.0], [-3.921, 0.0, 1.96], [0.0, 0.0, 1.96], [-5.881, 1.386, 1.96], [-1.96, 1.386, 1.96], [-1.96, 2.772, 3.921], [-5.881, 2.772, 3.921], [-3.921, 4.158, 3.921], [0.0, 4.158, 3.921], [0.009, 0.063, 5.818], [-3.891, 0.083, 5.778], [-1.955, 1.5, 5.946], [-5.877, 1.45, 6.066], [-3.63, 4.308, 7.717], [-7.93, 4.045, 7.633], [-3.177, 6.418, 8.914], [-0.613, 1.473, 8.372], [-5.755, 3.99, 8.87], [-5.859, 1.408, 8.918], [-2.356, 2.99, 9.6], [-1.138, 5.033, 9.802], [-3.915, 5.175, 10.817], [-7.526, 2.599, 10.585], [-6.735, 5.394, 10.982], [-4.616, 2.453, 10.942], [-1.734, 1.206, 11.806], [-1.757, 3.935, 12.038], [-6.631, 2.572, 12.978], [-4.833, 5.361, 13.137], [-7.703, 5.357, 13.816], [-3.731, 2.542, 13.825], [-0.843, 2.557, 14.672], [-2.713, 5.321, 14.713], [-5.724, 1.18, 15.642], [-5.73, 3.944, 15.654], [-2.747, 2.566, 16.599], [-0.856, 5.333, 16.597], [-7.689, 2.56, 17.462], [-3.758, 5.331, 17.459], [-4.798, 2.556, 18.295], [-6.69, 5.334, 18.318], [-1.789, 1.18, 19.281], [-1.796, 3.946, 19.271], [-6.696, 2.53, 20.244], [-4.824, 5.342, 20.188]]}, "structure_relaxed_in_r2scan": {"lattice_angstrom": [[0.0, 5.545, 0.0], [-7.841, 0.0, 0.0], [-1.775, -0.009, 35.432]], "species": ["Sn", "Sn", "Nb", "Nb", "Nb", "Nb", "Si", "Ge", "Nb", "Si", "Ge", "Si", "Nb", "Ge", "Ge", "Si", "Ge", "Si", "Si", "Si", "Ge", "Ge", "Si", "Si", "Ge", "Ge", "Si", "Si", "Ge", "Ge", "Si", "Si", "Ge", "Ge", "Si", "Si", "Ge", "Ge", "Si", "Si", "Ge", "Ge", "Si", "Si", "Ge", "Ge", "Ge", "Ge", "Si", "Nb", "Ge", "Si", "Si", "Si", "Ge", "Si", "Nb", "Nb", "Nb", "Nb", "Nb", "Nb", "Sn", "Sn", "Nb", "Nb", "Nb", "Nb", "Nb", "Nb", "Sn", "Sn", "Nb", "Nb", "Nb", "Nb", "Nb", "Nb"], "cartesian_positions_angstrom": [[-2.074, 2.62, -14.477], [-5.919, 5.379, -14.374], [-0.974, 5.401, -13.706], [0.765, 2.598, -13.362], [-3.896, 1.193, -12.537], [-3.884, 3.99, -12.504], [-1.102, 1.358, -11.728], [-1.213, 4.078, -11.536], [-6.616, 5.466, -11.55], [-5.674, 2.739, -11.2], [-2.95, 1.972, -10.164], [-4.276, 5.236, -10.168], [0.107, 2.644, -9.891], [-6.49, 0.484, -9.022], [0.252, 4.235, -7.765], [-1.916, 2.739, -8.072], [-3.871, 4.175, -7.954], [-5.778, 2.624, -7.891], [-3.923, -0.027, -5.921], [-0.026, 0.024, -5.828], [-5.867, 1.374, -5.843], [-1.993, 1.424, -5.968], [-1.96, 2.772, -3.921], [-5.881, 2.772, -3.921], [-3.921, 4.158, -3.921], [0.0, 4.158, -3.921], [0.0, 0.0, -1.96], [-3.921, 0.0, -1.96], [-1.96, 1.386, -1.96], [-5.881, 1.386, -1.96], [-5.881, 2.772, 0.0], [-1.96, 2.772, 0.0], [0.0, 4.158, 0.0], [-3.921, 4.158, 0.0], [-3.921, 0.0, 1.96], [0.0, 0.0, 1.96], [-5.881, 1.386, 1.96], [-1.96, 1.386, 1.96], [-1.96, 2.772, 3.921], [-5.881, 2.772, 3.921], [-3.921, 4.158, 3.921], [0.0, 4.158, 3.921], [-0.048, 0.046, 5.827], [-3.857, 0.108, 5.729], [-1.962, 1.544, 5.944], [-5.875, 1.407, 6.058], [-3.671, 4.424, 7.737], [-8.007, 4.102, 7.758], [-3.303, 6.585, 8.87], [-0.657, 1.535, 8.355], [-5.798, 4.148, 8.814], [-5.882, 1.475, 8.804], [-2.369, 3.127, 9.491], [-1.179, 5.18, 9.809], [-3.941, 5.374, 10.828], [-7.581, 2.67, 10.546], [-6.767, 5.518, 10.948], [-4.649, 2.596, 10.852], [-1.765, 1.313, 11.874], [-1.8, 4.034, 11.963], [-6.679, 2.636, 12.923], [-4.9, 5.409, 13.1], [-7.744, 5.406, 13.802], [-3.8, 2.62, 13.771], [-0.888, 2.629, 14.643], [-2.759, 5.417, 14.676], [-5.78, 1.258, 15.614], [-5.77, 3.991, 15.631], [-2.797, 2.614, 16.548], [-0.93, 5.362, 16.562], [-7.764, 2.604, 17.43], [-3.802, 5.394, 17.417], [-4.888, 2.615, 18.24], [-6.721, 5.396, 18.296], [-1.855, 1.23, 19.25], [-1.854, 4.01, 19.244], [-6.752, 2.611, 20.202], [-4.892, 5.36, 20.149]]}}, {"contact_face": "(100)", "contact_strains_percent": [4.5, -1.5], "area_angstrom2": 87.0, "formula": "Ge51Nb58Si50Sn17", "electron_barrier_eV": 0.67, "hole_barrier_eV": 0.36, "interface_energy_J_per_m2": 0.72, "rough_electron_barriers_at_the_semiconductors_upper_and_lower_faces_from_the_field_in_its_middle_eV": [0.42, 0.93], "k_mesh": [6, 2, 1], "largest_force_eV_per_angstrom": 0.082, "relaxation_settled": true, "thickest_mixed_layer_angstrom": 1.8, "contact_atoms": 75, "contact_atoms_over_3.6_angstrom_from_the_semiconductors": 47, "structure_from_the_learned_potential": {"lattice_angstrom": [[0.0, 5.545, 0.0], [-15.682, 0.0, 0.0], [-4.335, 2.414, 40.475]], "species": ["Nb", "Nb", "Nb", "Si", "Nb", "Nb", "Nb", "Nb", "Nb", "Nb", "Sn", "Sn", "Nb", "Nb", "Nb", "Si", "Si", "Ge", "Ge", "Si", "Ge", "Ge", "Si", "Ge", "Ge", "Ge", "Si", "Si", "Ge", "Si", "Si", "Si", "Ge", "Ge", "Ge", "Si", "Si", "Si", "Si", "Ge", "Ge", "Ge", "Ge", "Si", "Si", "Si", "Si", "Ge", "Ge", "Ge", "Ge", "Si", "Si", "Si", "Si", "Ge", "Ge", "Ge", "Ge", "Si", "Si", "Si", "Si", "Ge", "Ge", "Ge", "Ge", "Si", "Si", "Si", "Si", "Ge", "Ge", "Ge", "Ge", "Si", "Si", "Si", "Si", "Ge", "Ge", "Ge", "Ge", "Si", "Si", "Si", "Si", "Ge", "Ge", "Ge", "Ge", "Ge", "Ge", "Si", "Si", "Si", "Ge", "Ge", "Si", "Si", "Ge", "Ge", "Si", "Ge", "Ge", "Si", "Si", "Nb", "Ge", "Nb", "Si", "Ge", "Ge", "Si", "Si", "Ge", "Nb", "Nb", "Si", "Nb", "Nb", "Nb", "Nb", "Nb", "Nb", "Sn", "Sn", "Sn", "Nb", "Nb", "Nb", "Nb", "Nb", "Nb", "Nb", "Nb", "Nb", "Sn", "Sn", "Sn", "Nb", "Nb", "Nb", "Sn", "Sn", "Sn", "Nb", "Nb", "Nb", "Nb", "Nb", "Nb", "Nb", "Nb", "Nb", "Nb", "Nb", "Nb", "Nb", "Nb", "Nb", "Sn", "Sn", "Sn", "Nb", "Nb", "Nb", "Sn", "Sn", "Sn", "Nb", "Nb", "Nb", "Nb", "Nb", "Nb"], "cartesian_positions_angstrom": [[-6.389, 3.423, -14.471], [-1.104, 3.421, -14.372], [-11.592, 3.359, -14.45], [-11.593, 0.58, -13.536], [-9.16, 4.816, -13.413], [-14.022, 4.808, -13.313], [-9.128, 1.984, -13.344], [-3.754, 4.908, -13.177], [-3.745, 2.093, -13.228], [-14.04, 2.0, -13.199], [-6.445, 0.663, -13.168], [-1.044, 0.651, -13.088], [-6.389, 3.429, -11.868], [-1.082, 3.414, -11.775], [-11.56, 3.982, -11.773], [-8.922, 3.386, -11.175], [-9.544, 0.346, -11.063], [-13.72, 0.408, -10.867], [-3.753, 3.779, -10.782], [-3.779, 0.786, -10.83], [-14.085, 3.107, -10.755], [-5.925, 1.571, -9.961], [-0.176, 5.096, -9.94], [-7.489, 5.098, -9.943], [-1.644, 1.533, -9.905], [-10.744, 2.3, -9.832], [-11.619, 5.592, -9.744], [-13.726, 2.936, -8.102], [-3.881, 3.924, -8.064], [-1.874, 2.648, -7.797], [-5.885, 2.627, -7.81], [-9.839, 2.91, -7.716], [-11.777, 4.337, -7.704], [-15.717, 4.186, -7.74], [-7.773, 4.104, -7.744], [-11.822, 0.118, -5.781], [-7.829, 0.005, -5.863], [-3.9, -0.121, -6.023], [0.025, 0.048, -5.849], [-13.746, 1.514, -6.007], [-9.804, 1.388, -5.868], [-5.829, 1.31, -5.845], [-1.981, 1.323, -5.839], [-9.802, 2.772, -3.921], [-5.881, 2.772, -3.921], [-1.96, 2.772, -3.921], [-13.722, 2.772, -3.921], [-11.762, 4.158, -3.921], [-7.841, 4.158, -3.921], [-3.921, 4.158, -3.921], [0.0, 4.158, -3.921], [-7.841, 0.0, -1.96], [-3.921, 0.0, -1.96], [0.0, 0.0, -1.96], [-11.762, 0.0, -1.96], [-9.802, 1.386, -1.96], [-5.881, 1.386, -1.96], [-1.96, 1.386, -1.96], [-13.722, 1.386, -1.96], [-5.881, 2.772, 0.0], [-1.96, 2.772, 0.0], [-13.722, 2.772, 0.0], [-9.802, 2.772, 0.0], [-7.841, 4.158, 0.0], [-3.921, 4.158, 0.0], [0.0, 4.158, 0.0], [-11.762, 4.158, 0.0], [-3.921, 0.0, 1.96], [0.0, 0.0, 1.96], [-11.762, 0.0, 1.96], [-7.841, 0.0, 1.96], [-5.881, 1.386, 1.96], [-1.96, 1.386, 1.96], [-13.722, 1.386, 1.96], [-9.802, 1.386, 1.96], [-1.96, 2.772, 3.921], [-13.722, 2.772, 3.921], [-9.802, 2.772, 3.921], [-5.881, 2.772, 3.921], [-3.921, 4.158, 3.921], [0.0, 4.158, 3.921], [-11.762, 4.158, 3.921], [-7.841, 4.158, 3.921], [-0.028, -0.008, 5.906], [-11.763, 0.027, 5.846], [-7.842, -0.01, 5.877], [-3.912, -0.021, 5.933], [-1.97, 1.41, 5.923], [-13.744, 1.376, 5.871], [-9.793, 1.381, 5.871], [-5.873, 1.363, 5.875], [-11.736, 4.175, 7.769], [-7.854, 4.096, 7.805], [-9.841, 2.745, 7.839], [-5.869, 2.737, 7.836], [-13.697, 2.828, 7.78], [-0.002, 4.186, 7.907], [-3.953, 4.141, 7.93], [-1.961, 2.798, 7.915], [-7.974, 0.036, 9.675], [-13.582, 1.431, 9.706], [-2.027, 1.328, 9.813], [-11.711, 5.361, 9.844], [-9.944, 1.465, 9.864], [-5.897, 1.431, 9.839], [-4.0, 5.377, 10.018], [-15.58, 5.597, 9.894], [-13.678, 4.568, 11.486], [-0.113, 2.976, 11.726], [-7.91, 1.623, 11.698], [-5.653, 3.101, 11.701], [-8.074, 4.285, 11.767], [-2.665, 4.373, 11.874], [-13.451, 1.812, 12.089], [-2.857, 1.662, 12.078], [-10.967, 4.66, 12.383], [-5.229, 0.251, 12.492], [-0.336, 0.31, 12.639], [-10.486, 1.444, 12.565], [-4.148, 3.027, 13.979], [-1.565, 2.979, 14.151], [-6.722, 3.039, 14.059], [-14.681, 2.984, 14.165], [-12.054, 2.965, 14.043], [-9.33, 3.114, 14.057], [-13.376, 0.116, 14.214], [-7.99, 0.319, 14.209], [-2.844, 0.195, 14.375], [-10.69, 0.308, 15.237], [-0.253, 0.244, 15.446], [-5.432, 0.274, 15.39], [-2.868, 1.657, 16.817], [-13.295, 1.627, 16.704], [-8.082, 1.702, 16.74], [-2.864, 4.397, 16.847], [-13.31, 4.388, 16.765], [-8.076, 4.465, 16.714], [-5.462, 3.042, 16.713], [-0.248, 3.014, 16.785], [-10.692, 3.056, 16.657], [-5.477, 0.27, 18.02], [-0.25, 0.246, 18.046], [-10.686, 0.279, 17.916], [-2.87, 0.27, 19.413], [-13.287, 0.269, 19.339], [-8.092, 0.289, 19.36], [-4.161, 3.043, 19.387], [-14.567, 3.034, 19.371], [-9.364, 3.063, 19.327], [-6.806, 3.063, 19.376], [-1.591, 3.038, 19.385], [-12.002, 3.039, 19.324], [-5.491, 0.282, 20.74], [-0.23, 0.255, 20.711], [-10.69, 0.286, 20.682], [-2.879, 1.652, 22.014], [-13.29, 1.657, 21.948], [-8.084, 1.664, 22.01], [-2.867, 4.426, 22.007], [-13.3, 4.427, 21.947], [-8.08, 4.477, 22.02], [-5.484, 3.055, 22.05], [-0.243, 3.026, 21.979], [-10.679, 3.06, 21.985], [-5.473, 0.285, 23.351], [-0.26, 0.256, 23.254], [-10.669, 0.291, 23.3], [-2.859, 0.237, 24.626], [-13.312, 0.255, 24.539], [-8.07, 0.337, 24.669], [-4.145, 3.029, 24.696], [-14.607, 3.027, 24.601], [-9.371, 3.101, 24.676], [-6.777, 3.102, 24.734], [-1.573, 3.016, 24.622], [-12.011, 3.051, 24.61]]}, "structure_relaxed_in_r2scan": {"lattice_angstrom": [[0.0, 5.545, 0.0], [-15.682, 0.0, 0.0], [-4.375, 2.63, 40.463]], "species": ["Nb", "Nb", "Nb", "Si", "Nb", "Nb", "Nb", "Nb", "Nb", "Nb", "Sn", "Sn", "Nb", "Nb", "Nb", "Si", "Si", "Ge", "Ge", "Si", "Ge", "Ge", "Si", "Ge", "Ge", "Ge", "Si", "Si", "Ge", "Si", "Si", "Si", "Ge", "Ge", "Ge", "Si", "Si", "Si", "Si", "Ge", "Ge", "Ge", "Ge", "Si", "Si", "Si", "Si", "Ge", "Ge", "Ge", "Ge", "Si", "Si", "Si", "Si", "Ge", "Ge", "Ge", "Ge", "Si", "Si", "Si", "Si", "Ge", "Ge", "Ge", "Ge", "Si", "Si", "Si", "Si", "Ge", "Ge", "Ge", "Ge", "Si", "Si", "Si", "Si", "Ge", "Ge", "Ge", "Ge", "Si", "Si", "Si", "Si", "Ge", "Ge", "Ge", "Ge", "Ge", "Ge", "Si", "Si", "Si", "Ge", "Ge", "Si", "Si", "Ge", "Ge", "Si", "Ge", "Ge", "Si", "Si", "Nb", "Ge", "Nb", "Si", "Ge", "Ge", "Si", "Si", "Ge", "Nb", "Nb", "Si", "Nb", "Nb", "Nb", "Nb", "Nb", "Nb", "Sn", "Sn", "Sn", "Nb", "Nb", "Nb", "Nb", "Nb", "Nb", "Nb", "Nb", "Nb", "Sn", "Sn", "Sn", "Nb", "Nb", "Nb", "Sn", "Sn", "Sn", "Nb", "Nb", "Nb", "Nb", "Nb", "Nb", "Nb", "Nb", "Nb", "Nb", "Nb", "Nb", "Nb", "Nb", "Nb", "Sn", "Sn", "Sn", "Nb", "Nb", "Nb", "Sn", "Sn", "Sn", "Nb", "Nb", "Nb", "Nb", "Nb", "Nb"], "cartesian_positions_angstrom": [[-6.356, 3.235, -14.497], [-1.037, 3.31, -14.409], [-11.528, 3.256, -14.423], [-11.543, 0.478, -13.581], [-9.058, 4.637, -13.438], [-13.997, 4.704, -13.324], [-9.002, 1.836, -13.433], [-3.692, 4.714, -13.228], [-3.724, 1.953, -13.35], [-14.029, 1.922, -13.252], [-6.37, 0.45, -13.234], [-1.03, 0.533, -13.165], [-6.172, 3.14, -11.816], [-1.136, 3.314, -11.786], [-11.518, 3.878, -11.792], [-8.811, 3.025, -11.198], [-9.415, 0.257, -11.088], [-13.77, 0.266, -10.885], [-3.717, 4.116, -10.64], [-3.859, 1.131, -10.946], [-14.024, 2.91, -10.737], [-6.054, 1.502, -9.803], [-0.308, 5.064, -9.993], [-7.377, 4.925, -10.025], [-1.614, 1.605, -9.842], [-10.67, 2.237, -9.803], [-11.582, 5.534, -9.792], [-13.743, 2.966, -8.088], [-3.885, 3.978, -8.007], [-1.892, 2.672, -7.74], [-5.882, 2.658, -7.737], [-9.838, 2.878, -7.681], [-11.754, 4.32, -7.726], [-15.751, 4.216, -7.777], [-7.789, 4.095, -7.762], [-11.824, 0.105, -5.793], [-7.832, -0.003, -5.868], [-3.898, -0.106, -5.979], [0.028, 0.039, -5.852], [-13.746, 1.51, -6.018], [-9.808, 1.369, -5.85], [-5.834, 1.301, -5.815], [-1.976, 1.32, -5.816], [-9.802, 2.772, -3.921], [-5.881, 2.772, -3.921], [-1.96, 2.772, -3.921], [-13.722, 2.772, -3.921], [-11.762, 4.158, -3.921], [-7.841, 4.158, -3.921], [-3.921, 4.158, -3.921], [0.0, 4.158, -3.921], [-7.841, 0.0, -1.96], [-3.921, 0.0, -1.96], [0.0, 0.0, -1.96], [-11.762, 0.0, -1.96], [-9.802, 1.386, -1.96], [-5.881, 1.386, -1.96], [-1.96, 1.386, -1.96], [-13.722, 1.386, -1.96], [-5.881, 2.772, 0.0], [-1.96, 2.772, 0.0], [-13.722, 2.772, 0.0], [-9.802, 2.772, 0.0], [-7.841, 4.158, 0.0], [-3.921, 4.158, 0.0], [0.0, 4.158, 0.0], [-11.762, 4.158, 0.0], [-3.921, 0.0, 1.96], [0.0, 0.0, 1.96], [-11.762, 0.0, 1.96], [-7.841, 0.0, 1.96], [-5.881, 1.386, 1.96], [-1.96, 1.386, 1.96], [-13.722, 1.386, 1.96], [-9.802, 1.386, 1.96], [-1.96, 2.772, 3.921], [-13.722, 2.772, 3.921], [-9.802, 2.772, 3.921], [-5.881, 2.772, 3.921], [-3.921, 4.158, 3.921], [0.0, 4.158, 3.921], [-11.762, 4.158, 3.921], [-7.841, 4.158, 3.921], [-0.014, -0.02, 5.91], [-11.758, 0.027, 5.835], [-7.839, -0.001, 5.866], [-3.911, -0.018, 5.928], [-1.962, 1.4, 5.917], [-13.74, 1.368, 5.859], [-9.788, 1.383, 5.858], [-5.877, 1.369, 5.876], [-11.736, 4.157, 7.734], [-7.851, 4.136, 7.81], [-9.822, 2.76, 7.805], [-5.873, 2.756, 7.831], [-13.692, 2.794, 7.774], [-0.003, 4.159, 7.909], [-3.951, 4.142, 7.926], [-1.958, 2.779, 7.908], [-7.999, 0.066, 9.692], [-13.555, 1.373, 9.689], [-1.961, 1.289, 9.819], [-11.645, 5.343, 9.783], [-9.99, 1.516, 9.836], [-5.901, 1.488, 9.864], [-3.975, 5.421, 9.988], [-15.557, 5.526, 9.9], [-13.562, 4.788, 11.528], [-0.066, 3.252, 11.652], [-7.929, 1.678, 11.683], [-5.698, 3.208, 11.694], [-8.037, 4.312, 11.76], [-2.704, 4.4, 11.85], [-13.422, 2.084, 11.976], [-2.876, 1.782, 12.011], [-10.886, 4.845, 12.401], [-5.261, 0.255, 12.447], [-0.379, 0.617, 12.578], [-10.551, 1.658, 12.44], [-4.129, 3.126, 14.009], [-1.532, 3.08, 14.109], [-6.703, 3.097, 14.063], [-14.678, 3.212, 14.096], [-12.039, 3.151, 13.993], [-9.315, 3.233, 13.996], [-13.381, 0.364, 14.144], [-7.96, 0.403, 14.172], [-2.838, 0.308, 14.318], [-10.673, 0.452, 15.139], [-0.244, 0.359, 15.339], [-5.411, 0.352, 15.334], [-2.838, 1.754, 16.786], [-13.283, 1.759, 16.677], [-8.065, 1.794, 16.714], [-2.849, 4.487, 16.785], [-13.283, 4.505, 16.682], [-8.046, 4.569, 16.702], [-5.442, 3.119, 16.72], [-0.229, 3.126, 16.752], [-10.668, 3.173, 16.622], [-5.478, 0.334, 17.986], [-0.228, 0.359, 17.993], [-10.661, 0.391, 17.834], [-2.847, 0.355, 19.366], [-13.268, 0.358, 19.264], [-8.084, 0.38, 19.334], [-4.117, 3.134, 19.347], [-14.509, 3.127, 19.323], [-9.332, 3.156, 19.277], [-6.825, 3.151, 19.343], [-1.599, 3.12, 19.35], [-12.004, 3.126, 19.268], [-5.453, 0.365, 20.703], [-0.201, 0.358, 20.665], [-10.693, 0.369, 20.637], [-2.839, 1.744, 21.973], [-13.278, 1.745, 21.876], [-8.063, 1.763, 21.961], [-2.847, 4.503, 21.966], [-13.278, 4.506, 21.874], [-8.07, 4.536, 21.972], [-5.455, 3.134, 21.987], [-0.22, 3.126, 21.936], [-10.668, 3.136, 21.922], [-5.464, 0.353, 23.272], [-0.249, 0.358, 23.196], [-10.644, 0.364, 23.22], [-2.832, 0.339, 24.578], [-13.304, 0.348, 24.453], [-8.066, 0.438, 24.594], [-4.112, 3.092, 24.61], [-14.575, 3.08, 24.566], [-9.352, 3.159, 24.58], [-6.794, 3.228, 24.611], [-1.562, 3.128, 24.575], [-12.011, 3.162, 24.538]]}}], "notes_on_the_results": {"notes": ["at hole barriers under 0.13 eV the Fermi level is inside r²SCAN's own valence band, whose holes may hold the barrier up", "in 2 of its 4 cells the two crystals have mixed, so the interface isn't abrupt: the barrier there is that of the mixed layer found, and not of the contact's own crystal and face, and the interface energy includes the heat of that reaction, as far as this thin cell and short search let it go", "the search could add or remove atoms at the chemical potentials given, as if from a reservoir, and the interface energy includes what that gained; had the two crystals been their only source, with pure elements left over, the same cells would give 0.70 J/m², or less if those elements reacted in turn"]}, "run_times": ["structure search with the learned potential PET-MAD, 4 runs (78 to 176 atoms): 568 to 1,035 s each on 16 vCPUs (AMD EPYC).", "r²SCAN relaxation in our DFT code, 4 runs (78 to 176 atoms): 104 to 799 s each on 16 vCPUs (AMD EPYC, Intel Xeon).", "r²SCAN single point in our DFT code (115 atoms): 296 s on 16 vCPUs (AMD EPYC).", "r²SCAN single point in our DFT code, 2 runs (78 to 175 atoms): 107 to 243 s each on 16 vCPUs (AMD EPYC).", "r²SCAN single point in our DFT code (176 atoms): 172 s on 60 vCPUs (Intel Xeon)."]}